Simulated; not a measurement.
{"subject": "a clean grain boundary", "material": "Ta (bcc)", "boundary": "Σ67 (776)[1-10] symmetric tilt boundary", "method": "Plane-wave PAW DFT in our DFT code, at 0 K, without vibrations or spin–orbit coupling. The cell is a periodic bicrystal of 176 atoms, with two equivalent boundaries about 13 Å apart. r²SCAN relaxed its atoms (to 0.01 eV/Å, from a shaken start in place of the program's test for saddles) and its third vector, with the other two held at r²SCAN's bulk lattice. The boundary's energy is the bicrystal's excess over the perfect crystal, on the same k-points in the plane. The work of separation is the energy to part one boundary into two faces in the same repeat, so it has no plastic work and no larger reconstruction. The faces are as the cut leaves them, and may keep part of the boundary. r²SCAN relaxed the faces on a coarser mesh, and their energy is on the bicrystal's. The values in PBEsol and RPBE are single points on r²SCAN's structures, scaled evenly to each method's own bulk volume. The bicrystal's mesh has 32 k-points, a Gaussian smearing of 0.15 eV is extrapolated to none, and the smooth cutoff's middle is 450 eV in r²SCAN, 450 eV in PBEsol and 450 eV in RPBE. The search for lower electronic states was on for these energies.", "search": "Potentials only proposed the structures. 3,347 trials, many with annealing, varied the grains' slide and the boundary's number of atoms, in repeats of up to 2 coincidence cells. Most ran on the learned potential NEP89, and the learned potential PET-MAD ranked the best. The first two searches, which were independent, ended on the same energy. r²SCAN relaxed 6 candidates, and this is the lowest that ended soundly, or the simplest within 0.003 J/m² plus 0.7% of it. The cut is the weakest that the potential found among 126 flat and wavy ones, with the two weakest compared in r²SCAN.", "lab_check": "This sort missed its lab check, of clean boundaries in metals. The median of three of our higher-energy boundaries stood for a polycrystal. The energies were measured hot, and ours are at 0 K. Works of separation are unchecked.", "our_tests": "These are of samples from all our crystals. Of 62 boundaries searched again, about three times as long and from other seeds, 4 fell by 3 to 5% in energy and no other by over 1%. In 30, grains 1.7 times as thick changed the energy by 1.3% on average (at most 6.5%), and the excess volume by 0.03 Å (10% of its mean). Relaxing 13 again, with no symmetry and the program's own tolerances and test for saddles, left 12 within 0.5%, while one grain of the other transformed. On six, VASP's r²SCAN was within 3% of our DFT code's in the work of separation, and in the energy within 4%, or 0.003 J/m² for a twin of 0.02.", "doubts": ["Some of these results are doubtful; see the notes after them."], "geometry": {"relation": "The upper grain is the lower one turned by 180° about the boundary's normal.", "disorientation_deg": 60.5, "lower_grain's_directions": {"x": "[1-10]", "y": "[33-7]"}, "r²SCAN_lattice_constants_A": [3.305, 3.305, 3.305], "in_series": ["symmetric tilt about [1-10], at 117.6° (the tilt angle, which is 0° on (001))"]}, "boundary_energy_J_m2": {"r²SCAN": 1.45, "PBEsol": 1.488, "RPBE": 1.337}, "work_of_separation_J_m2": {"r²SCAN": 4.43, "PBEsol": 4.49, "RPBE": 3.79}, "agreement": "The methods agree on the sign of the boundary's energy, and span 10% of r²SCAN's value. The methods agree on the sign of the work of separation, and span 16% of r²SCAN's value.", "r²SCAN_plain_faces": {"about": "r²SCAN relaxed the perfect crystal's slab, 14 Å thick or more and in its smallest repeat, at the flat cut on this plane that the potential found weakest. Where the grains' planes differ, it's the mean of their two slabs. The work to those faces is the work of that cleaving less the boundary's energy.", "work_of_cleaving_the_perfect_crystal_J_m2": 5.9, "work_of_separation_to_those_faces_J_m2": 4.45}, "r²SCAN_form": {"about": "A bond joins atoms within 3.99 Å. An atom is disturbed if its nearest shells, of twelve or more atoms, lie, as a root mean square, over a tenth of the shortest bond from their places in either grain. A hole's radius is the distance from its middle to the nearest nucleus. Counts are for one boundary.", "excess_volume_A3_per_A2": 0.17, "repeat_in_coincidence_cells": 2, "repeat's_area_A2": 126.4, "the_boundary's_plane_is": "no mirror or glide plane", "disturbed_atoms_per_nm2": 32.4, "net_bonds_missing_per_nm2": 9.5, "bonds_cut_in_separation_per_nm2": 56.9, "shortest_distances_A": {"bicrystal": {"Ta–Ta": 2.55}, "bulk": {"Ta–Ta": 2.86}}, "roomiest_hole's_radius_A": {"bicrystal": 2.21, "bulk": 1.85}}, "r²SCAN_sites": {"about": "The 12 most disturbed of the boundary's unlike sites, and then the bulk's.", "columns": ["element", "height_over_the_boundary_A", "in_each_repeat", "bonds", "shortest_bond_A", "mean_bond_A", "voronoi_volume_A3"], "rows": [["Ta", -0.57, 2, 13, 2.7, 3.03, 17.8], ["Ta", -0.53, 1, 13, 2.64, 3.02, 17.8], ["Ta", 0.97, 2, 12, 2.69, 2.94, 17.7], ["Ta", 0.9, 1, 13, 2.83, 3.0, 18.4], ["Ta", 1.01, 1, 11, 2.55, 2.9, 17.1], ["Ta", 2.16, 1, 16, 2.84, 3.17, 19.3], ["Ta", -3.24, 1, 16, 2.82, 3.18, 19.4], ["Ta", -0.56, 1, 16, 2.88, 3.24, 20.9], ["Ta", -2.11, 1, 13, 2.75, 2.98, 17.8], ["Ta", -1.92, 2, 13, 2.74, 2.98, 17.7], ["Ta", -0.72, 2, 15, 2.85, 3.22, 20.8], ["Ta", -0.51, 1, 12, 2.66, 2.96, 18.1], ["Ta", "bulk", null, 14, 2.86, 3.05, 18.0]]}, "r²SCAN_other_forms": [{"repeat_in_coincidence_cells": 2, "boundary_energy_J_m2": 1.456, "excess_volume_A3_per_A2": 0.17}, {"repeat_in_coincidence_cells": 2, "boundary_energy_J_m2": 1.508, "excess_volume_A3_per_A2": 0.19}], "r²SCAN_structure": {"about": "The relaxed bicrystal, in Cartesian Å. One boundary lies at z = 12.73, and the other at about 0.", "cell": [[9.347, 0.0, 0.0], [0.0, 13.526, 0.0], [0.0, 0.0, 25.464]], "atoms": ["Ta 7.01 7.16 0.16", "Ta 2.34 4.53 0.79", "Ta 7.01 12.58 0.85", "Ta 4.67 3.00 0.90", "Ta 9.35 3.00 0.90", "Ta 2.34 12.67 0.90", "Ta 4.75 8.48 0.97", "Ta 9.27 8.48 0.97", "Ta 7.01 4.53 1.01", "Ta 9.23 11.27 1.87", "Ta 4.79 11.27 1.87", "Ta 2.34 7.03 1.87", "Ta 2.34 1.69 2.14", "Ta 7.01 1.66 2.15", "Ta 2.34 9.88 2.16", "Ta 9.25 5.74 2.40", "Ta 4.77 5.74 2.40", "Ta 7.01 9.65 2.55", "Ta 0.02 0.31 2.86", "Ta 4.65 0.31 2.86", "Ta 2.34 4.31 3.39", "Ta 7.01 4.24 3.54", "Ta 4.58 8.43 3.66", "Ta 0.10 8.43 3.66", "Ta 2.34 12.41 3.75", "Ta 7.01 12.39 3.76", "Ta 0.01 2.87 4.08", "Ta 4.67 2.87 4.08", "Ta 7.01 7.01 4.23", "Ta 2.34 6.93 4.50", "Ta 4.68 11.05 4.65", "Ta 9.34 11.05 4.65", "Ta 2.34 1.48 4.91", "Ta 7.01 1.47 4.95", "Ta 9.32 5.54 5.25", "Ta 4.70 5.54 5.25", "Ta 7.01 9.61 5.44", "Ta 2.34 9.65 5.50", "Ta 4.67 0.08 5.79", "Ta 0.00 0.08 5.79", "Ta 2.34 4.08 6.14", "Ta 7.01 4.08 6.23", "Ta 4.68 8.19 6.38", "Ta 9.34 8.19 6.38", "Ta 7.01 12.22 6.66", "Ta 2.34 12.21 6.67", "Ta 4.66 2.67 6.94", "Ta 0.02 2.67 6.94", "Ta 7.01 6.79 7.13", "Ta 2.34 6.76 7.24", "Ta 4.66 10.80 7.50", "Ta 0.02 10.80 7.50", "Ta 2.34 1.29 7.81", "Ta 7.01 1.29 7.81", "Ta 4.70 5.32 8.04", "Ta 9.33 5.32 8.04", "Ta 7.01 9.40 8.29", "Ta 2.34 9.43 8.36", "Ta 4.69 13.36 8.70", "Ta 9.33 13.36 8.70", "Ta 2.34 3.97 8.96", "Ta 0.05 7.98 9.20", "Ta 4.63 7.98 9.20", "Ta 7.01 3.83 9.49", "Ta 7.01 11.99 9.51", "Ta 2.34 12.03 9.56", "Ta 0.11 2.42 9.69", "Ta 4.56 2.42 9.69", "Ta 7.01 6.62 9.83", "Ta 2.34 6.59 10.03", "Ta 0.02 10.66 10.50", "Ta 4.66 10.66 10.50", "Ta 7.01 0.98 10.62", "Ta 2.34 1.09 10.70", "Ta 0.13 5.16 10.81", "Ta 4.55 5.16 10.81", "Ta 7.01 9.18 10.96", "Ta 2.34 9.16 11.13", "Ta 4.62 13.45 12.01", "Ta 0.05 13.45 12.01", "Ta 9.27 7.72 12.16", "Ta 4.75 7.72 12.16", "Ta 5.55 2.84 12.16", "Ta 8.47 2.84 12.16", "Ta 2.34 3.57 12.17", "Ta 7.01 5.38 12.20", "Ta 7.01 11.79 12.22", "Ta 2.34 11.77 12.25", "Ta 2.34 6.37 12.89", "Ta 7.01 9.00 13.53", "Ta 2.34 0.95 13.58", "Ta 4.67 10.53 13.63", "Ta 0.00 10.53 13.63", "Ta 7.01 0.85 13.63", "Ta 4.59 5.04 13.70", "Ta 0.08 5.04 13.70", "Ta 2.34 9.00 13.74", "Ta 4.55 2.26 14.60", "Ta 0.12 2.26 14.60", "Ta 7.01 6.50 14.60", "Ta 7.01 11.83 14.88", "Ta 2.34 11.87 14.88", "Ta 7.01 3.65 14.89", "Ta 0.10 7.79 15.13", "Ta 4.58 7.79 15.13", "Ta 2.34 3.88 15.28", "Ta 9.33 13.22 15.59", "Ta 4.69 13.22 15.59", "Ta 7.01 9.21 16.13", "Ta 2.34 9.29 16.27", "Ta 4.77 5.09 16.39", "Ta 9.25 5.09 16.39", "Ta 7.01 1.11 16.48", "Ta 2.34 1.14 16.49", "Ta 9.34 10.65 16.81", "Ta 4.68 10.65 16.81", "Ta 2.34 6.52 16.96", "Ta 7.01 6.59 17.23", "Ta 4.67 2.48 17.38", "Ta 0.00 2.48 17.38", "Ta 7.01 12.05 17.65", "Ta 2.34 12.05 17.68", "Ta 0.02 7.99 17.98", "Ta 4.65 7.99 17.98", "Ta 2.34 3.91 18.18", "Ta 7.01 3.88 18.23", "Ta 4.68 13.45 18.52", "Ta 9.34 13.45 18.52", "Ta 7.01 9.45 18.87", "Ta 2.34 9.45 18.96", "Ta 4.67 5.34 19.12", "Ta 0.01 5.34 19.12", "Ta 2.34 1.31 19.39", "Ta 7.01 1.31 19.40", "Ta 4.69 10.85 19.67", "Ta 9.33 10.85 19.67", "Ta 2.34 6.74 19.86", "Ta 7.01 6.77 19.97", "Ta 4.69 2.72 20.23", "Ta 9.33 2.72 20.23", "Ta 7.01 12.24 20.54", "Ta 2.34 12.23 20.55", "Ta 4.65 8.21 20.77", "Ta 0.02 8.21 20.77", "Ta 2.34 4.13 21.02", "Ta 7.01 4.10 21.10", "Ta 4.66 0.17 21.43", "Ta 0.02 0.17 21.43", "Ta 7.01 9.56 21.70", "Ta 9.30 5.55 21.94", "Ta 4.72 5.55 21.94", "Ta 2.34 9.70 22.22", "Ta 2.34 1.54 22.24", "Ta 7.01 1.50 22.29", "Ta 9.24 11.11 22.42", "Ta 4.78 11.11 22.42", "Ta 2.34 6.90 22.56", "Ta 7.01 6.94 22.77", "Ta 9.33 2.87 23.23", "Ta 4.69 2.87 23.23", "Ta 2.34 12.55 23.35", "Ta 7.01 12.43 23.43", "Ta 9.22 8.37 23.54", "Ta 4.80 8.37 23.54", "Ta 2.34 4.35 23.69", "Ta 7.01 4.37 23.86", "Ta 4.72 0.07 24.74", "Ta 9.30 0.07 24.74", "Ta 0.07 5.81 24.89", "Ta 4.60 5.81 24.89", "Ta 3.79 10.69 24.89", "Ta 0.88 10.69 24.89", "Ta 7.01 9.96 24.90", "Ta 2.34 8.14 24.94", "Ta 2.34 1.74 24.95", "Ta 7.01 1.76 24.98"]}, "notes_on_the_results": {"doubts": ["The grains are distorted even in their middles (an atom's neighbours lie up to 0.22 Å from their places), so the two boundaries interact. ", "Its other forms may differ from it only in their grains' thickness.", "In r²SCAN the cleaved cell is spin-polarised."]}, "run_times": ["search for the boundary's low forms, on the learned potential NEP89 (in LAMMPS) and the learned potential PET-MAD, 2 runs: 828 to 959 s each on 16 vCPUs (AMD EPYC, Intel Xeon).", "r²SCAN relaxation of the bulk, in our DFT code (1 atoms): 16 s on 16 vCPUs (AMD EPYC).", "r²SCAN relaxation of one form of the boundary, with single points of it and of the perfect crystal, in our DFT code (176 atoms): 1,426 s on 32 vCPUs (Intel Xeon).", "r²SCAN relaxation of one form of the boundary, with single points of it and of the perfect crystal, in our DFT code, 2 runs (174 to 176 atoms): 55 to 82 s each on one H100.", "r²SCAN relaxation of one form of the boundary, with single points of it and of the perfect crystal, in our DFT code, 3 runs (86 to 94 atoms): 407 to 872 s each on 16 vCPUs (AMD EPYC, Intel Xeon).", "r²SCAN single points of the bicrystal and the perfect crystal, in our DFT code, 3 runs (174 to 176 atoms): 185 to 227 s each on one H100.", "search for the weakest cut, on the learned potential PET-MAD (176 atoms): 234 s on 16 vCPUs (AMD EPYC).", "r²SCAN relaxation and single point of the cleaved cell, in our DFT code, 3 runs (50 to 176 atoms): 174 to 866 s each on one H100.", "PBEsol relaxation of the bulk, in our DFT code (1 atoms): 15 s on 16 vCPUs (AMD EPYC).", "PBEsol single points of the bicrystal and the perfect crystal, in our DFT code (176 atoms): 100 s on one H100.", "PBEsol single point of the cleaved cell, in our DFT code (176 atoms): 66 s on one H100.", "RPBE relaxation of the bulk, in our DFT code (1 atoms): 19 s on 16 vCPUs (AMD EPYC).", "RPBE single points of the bicrystal and the perfect crystal, in our DFT code (176 atoms): 111 s on one H100.", "RPBE single point of the cleaved cell, in our DFT code (176 atoms): 76 s on one H100.", "search for the perfect crystal's weakest flat cut, on the learned potential PET-MAD (50 atoms): 36 s on 8 vCPUs (AMD EPYC)."]}